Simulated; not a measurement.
{"case": "Te in place of Ge or Si at the interface of NiSi₀.₅Ge₀.₅(10-1) on Si₀.₅Ge₀.₅(111)", "method": "The results below are calculated by density functional theory, and not measured. Each follows the name of its functional. The learned potential PET-MAD relaxed 341 starting structures. From its lowest, undistorted sites and displacements of the best, r²SCAN in our DFT code (PAW, 500 eV, Gaussian smearing of 0.1 eV) relaxed 36 to 0.02 eV/Å on a shifted 3×3 k-mesh, and gave the listed sites' values on 6×5. The slab has a dipole correction. Its two ends are held, at the distance that PET-MAD's relaxation or else the clean cell gave, unless r²SCAN's stress across it was over 0.3 GPa and so reset that. HSE06, also in our DFT code, ran on the whole cell at r²SCAN's structures. Its value is its difference from r²SCAN on 3×3, added to r²SCAN's. Taking that on 2×2 instead moves the energies and shifts that are given by up to 0.03 eV. For 5 of HSE06's sites our DFT code warned that a state with a gap or unpaired electrons might lie lower, which wasn't pursued. Band edges are the bulk crystal's in the same functional, placed in the cell by the potential at its atoms. For the lower density, only each region's lowest site, and any undistorted rival of a distorted one, were relaxed again by r²SCAN in a wider cell, with spin where they had it and values on 3×3. The meshes leave a change of under about 0.03 eV between the densities unresolved. A site has spin only where a moment is given. Nothing has spin–orbit coupling.", "check_against_measurements": "This method failed its check against measurements: r²SCAN missed 14 segregation and partition energies at silicides and germanides by 0.46 eV (root mean square), against 0.28 eV for guessing zero, though nearly all of those rest on one study each and about half weren't at equilibrium. Its shifts at the lowest site missed 22 measured changes in the effective barrier, mostly at unknown densities of dopant, by 0.26 eV, against 0.29 eV for guessing no change, and had the right sign for only 11 of the 15 that were 0.1 eV or more. No measurement tested the segregation energy from the semiconductor's interior, which site is lowest, the barriers themselves, or any value in HSE06 or at the lower density.", "numerical_checks": "In 24 cases at contacts, r²SCAN single points in VASP came within 0.08 eV of our DFT code's for one segregation energy each and any shift, and a finer k-mesh moved those by up to 0.04 eV. A longer search found no lower site for that energy but for a form of Se in Si that only a dense sheet can take. A slab thinner by a fifth moved four dopants' energies at one contact by up to 0.07 eV from the semiconductor's interior and 0.13 eV from the metal's.", "limits": "This is one ordered interface at 0 K, with one dopant atom in each cell. It has no steps, dislocations, vacancies, clusters or second phases, which can dominate a real sample, and nothing tests whether so much of the dopant would dissolve.", "interface": "Calculated figures here are r²SCAN's, unless another method is named. NiSi₀.₅Ge₀.₅ (MnP type, with a = 5.21, b = 3.38 and c = 5.72 Å before straining) is laid with its (10-1) face on Si₀.₅Ge₀.₅(111), and its [1 0 1] direction along the semiconductor's [0 −1 1]. The semiconductor has r²SCAN's own lattice, and the contact is strained to fit it, by +1.4% along that direction and +0.5% across it. That leaves it under a mean tension of 2.2 GPa, which a relaxed film lacks. That stress lowers a dopant's energy inside the contact by about 0.07 eV for each 5 Å³ that it adds, and does the opposite for one that shrinks the crystal. This orientation was picked because it fits a small cell, and needn't be the one in which a real film grows. The SiGe is an ordered stand-in for the random alloy, in which every atom has two Si and two Ge neighbours. The contact's Si and Ge are ordered too. The Si₀.₅Ge₀.₅ ends in a plane of 2 Ge and 2 Si. The next plane has 2 Si and 2 Ge, and the one over it 4 Ni and 2 Ge. At the interface, 2 Si and 1 Ge lie off the contact's own sites, and are counted with it. The bonds from the semiconductor to the contact, up to 1.2 times the sum of the covalent radii, are 2 Ge–Ge of 2.40 to 2.42 Å and 2 Si–Si of 2.38 to 2.44 Å. The slab has 30 Å of the semiconductor under 16 Å of the contact. The contact's far face is held on the strained crystal's sites, and is bare. Hydrogen closes every bond of the semiconductor's far face. The learned potential PET-MAD searched over where each crystal ends and how the two lie, with single atoms of Ni and Si added or removed, and r²SCAN relaxed 10 of its lowest structures. The lowest of those was taken. Short anneals with that potential then found no lower arrangement of the same atoms. The search may have missed a lower structure, and kept only abrupt ones, so any mixing or further reaction of the two crystals is left out. The structure wasn't compared with a measured one.", "definitions": "The segregation energy is that of the cell with Te on the lowest site found at the interface, less that with it on the lowest found in one side's interior, both in place of Ge or Si. It is negative where the dopant prefers the interface, which reaches from about 4.6 Å under the boundary to 3.6 Å over it. The boundary is the height at which Si₀.₅Ge₀.₅, below, meets NiSi₀.₅Ge₀.₅. The energies in sites count from that lowest site at the interface. Every cell is neutral and has one dopant, so in an interior too the dopants form a sheet. Its carriers can pass to the other side, 1 to 2 nm away, so that reference isn't a bulk crystal's at a set Fermi level. The shift is the doped cell's barrier for electrons less the clean cell's, from the electrostatic potential at the deep atoms of each side, so that it includes any band bending in the first 1 to 2 nm. The barrier for holes changes by as much the other way. A barrier lies between the Fermi level and a band edge of bulk Si₀.₅Ge₀.₅, and is negative where the Fermi level is in that band. Te was also tried in place of Ni or as an interstitial, with DFT only where the potential put that near the lowest. Sites that replace different atoms are compared at the chemical potentials that the crystals Si, Ge and Ni₂SiGe set.", "warnings": ["Some of these results are doubtful; see the notes after them."], "dopant_density_in_1e14_per_cm2": 1.88, "segregation_energy_eV": {"from the interior of Si₀.₅Ge₀.₅": {"r2SCAN": -2.29, "HSE06": -2.46}, "from the interior of NiSi₀.₅Ge₀.₅": {"r2SCAN": -1.46, "HSE06": -1.41}}, "electron_barrier_shift_eV": {"r2SCAN": -0.07, "HSE06": -0.06}, "lowest_site_at_the_interface": {"relaxed_in": "r2SCAN", "place": "the first atomic layer of NiSi₀.₅Ge₀.₅", "sort": "in place of Ge", "height_over_the_boundary_A": 0.7, "neighbours": "1 Ni at 2.40 Å and 2 Ge at 2.57 to 2.68 Å", "replaces_atom": 88, "moved_off_that_site_A": 0.5}, "partition_energy_eV": {"inside NiSi₀.₅Ge₀.₅ less inside Si₀.₅Ge₀.₅": {"r2SCAN": -0.84, "HSE06": -1.05}}, "barriers_eV": {"r2SCAN": {"clean": {"for electrons": 0.35, "for holes": 0.25}, "doped": {"for electrons": 0.28, "for holes": 0.32}}, "HSE06": {"clean": {"for electrons": 0.48, "for holes": 0.44}, "doped": {"for electrons": 0.42, "for holes": 0.5}}}, "at_a_lower_density_in_r2SCAN": {"dopant_density_in_1e14_per_cm2": 0.94, "segregation_energy_eV": {"from the interior of Si₀.₅Ge₀.₅": -2.32, "from the interior of NiSi₀.₅Ge₀.₅": -1.46}, "electron_barrier_shift_eV": -0.04, "neighbours_at_the_interface": "1 Ni at 2.39 Å and 2 Ge at 2.56 to 2.68 Å"}, "sites": [{"relaxed_in": "r2SCAN", "place": "the interior of Si₀.₅Ge₀.₅", "sort": "in place of Ge", "height_over_the_boundary_A": -14.7, "neighbours": "2 Si at 2.69 Å and 2 Ge at 2.72 to 2.77 Å", "replaces_atom": 39, "counts_as_the_interface": false, "energy_eV": {"r2SCAN": 2.29, "HSE06": 2.46}, "raises_the_upper_ends_levels_against_the_lowers_by_eV": {"r2SCAN": 0.42}}, {"relaxed_in": "r2SCAN", "place": "the third atomic layer of Si₀.₅Ge₀.₅", "sort": "in place of Ge", "height_over_the_boundary_A": -4.1, "neighbours": "2 Si at 2.62 Å and 1 Ge at 2.68 Å", "replaces_atom": 74, "largest_move_of_another_atom_A": 1.0, "counts_as_the_interface": true, "energy_eV": {"r2SCAN": 1.44, "HSE06": 1.54}, "electron_barrier_shift_eV": {"r2SCAN": -0.39, "HSE06": -0.51}}, {"relaxed_in": "r2SCAN", "place": "the first atomic layer of Si₀.₅Ge₀.₅", "sort": "in place of Ge", "height_over_the_boundary_A": -1.0, "neighbours": "2 Si at 2.61 to 2.62 Å and 2 Ge at 2.71 to 3.02 Å", "replaces_atom": 84, "largest_move_of_another_atom_A": 1.1, "counts_as_the_interface": true, "energy_eV": {"r2SCAN": 0.95}, "electron_barrier_shift_eV": {"r2SCAN": -0.33}}, {"relaxed_in": "r2SCAN", "place": "the first atomic layer of NiSi₀.₅Ge₀.₅", "sort": "in place of Ge", "height_over_the_boundary_A": 0.7, "neighbours": "1 Ni at 2.40 Å and 2 Ge at 2.57 to 2.68 Å", "replaces_atom": 88, "moved_off_that_site_A": 0.5, "counts_as_the_interface": true, "energy_eV": {"r2SCAN": 0.0, "HSE06": 0.0}, "electron_barrier_shift_eV": {"r2SCAN": -0.07, "HSE06": -0.06}}, {"relaxed_in": "r2SCAN", "place": "the first atomic layer of NiSi₀.₅Ge₀.₅", "sort": "in place of Ge", "height_over_the_boundary_A": 0.7, "neighbours": "1 Ni at 2.39 Å and 2 Ge at 2.55 to 2.70 Å", "replaces_atom": 88, "moved_off_that_site_A": 0.5, "counts_as_the_interface": true, "energy_eV": {"r2SCAN": 0.06, "HSE06": 0.05}, "electron_barrier_shift_eV": {"r2SCAN": -0.08, "HSE06": -0.08}}, {"relaxed_in": "r2SCAN", "place": "the first atomic layer of NiSi₀.₅Ge₀.₅", "sort": "in place of Si", "height_over_the_boundary_A": 0.9, "neighbours": "2 Ni at 2.58 to 2.78 Å, 2 Si at 2.59 to 2.87 Å and 1 Ge at 2.74 Å", "replaces_atom": 87, "moved_off_that_site_A": 0.8, "counts_as_the_interface": true, "energy_eV": {"r2SCAN": 0.44}, "electron_barrier_shift_eV": {"r2SCAN": -0.06}}, {"relaxed_in": "r2SCAN", "place": "the first atomic layer of NiSi₀.₅Ge₀.₅", "sort": "in place of Ge", "height_over_the_boundary_A": 0.9, "neighbours": "2 Ni at 2.49 to 2.54 Å and 2 Ge at 2.61 to 2.72 Å", "replaces_atom": 82, "largest_move_of_another_atom_A": 0.6, "counts_as_the_interface": true, "energy_eV": {"r2SCAN": 0.33}, "electron_barrier_shift_eV": {"r2SCAN": -0.1}}, {"relaxed_in": "r2SCAN", "place": "the interior of NiSi₀.₅Ge₀.₅", "sort": "in place of Ge", "height_over_the_boundary_A": 8.7, "neighbours": "6 Ni at 2.44 to 2.57 Å", "replaces_atom": 136, "counts_as_the_interface": false, "energy_eV": {"r2SCAN": 1.51}}, {"relaxed_in": "r2SCAN", "place": "the interior of NiSi₀.₅Ge₀.₅", "sort": "in place of Ge", "height_over_the_boundary_A": 10.3, "neighbours": "6 Ni at 2.44 to 2.58 Å", "replaces_atom": 123, "counts_as_the_interface": false, "energy_eV": {"r2SCAN": 1.46, "HSE06": 1.41}}], "change_in_an_electrons_potential_energy": {"about": "In r²SCAN, with the dopant on that lowest site: the median over the other atoms in slices of 4 Å, against the deep atoms of Si₀.₅Ge₀.₅.", "height_over_the_boundary_A": [-30, -26, -22, -18, -14, -10, -6, -2, 2, 6, 10, 14, 16], "eV": [0.0, 0.0, 0.0, 0.0, 0.0, 0.0, -0.01, -0.03, 0.07, 0.06, 0.07, 0.07, 0.07]}, "structures": {"about": "Cartesian positions in Å, both relaxed in r²SCAN. The doped one has the lowest site at the interface, and began from PET-MAD's relaxed structure. Atoms count from 1.", "cell": [[0.0, 6.7959, 0.0], [-7.8472, 0.0, 0.0], [0.0, 0.0, 61.7188]], "boundary_z": 38.8, "held_atoms": [1, 2, 3, 4, 13, 14, 15, 16, 25, 26, 27, 28, 126, 127, 128, 129, 130, 131, 132, 133, 145, 146, 147, 148, 149, 150, 151, 152], "clean": ["Si -3.906 2.321 8.062", "Ge -1.944 1.154 8.769", "Ge -1.944 5.625 8.037", "Si -3.906 4.532 8.863", "Si -3.904 4.570 11.219", "Ge -1.942 3.422 11.992", "Ge -1.942 1.106 11.210", "Si -3.903 6.789 12.037", "Si -3.902 0.033 14.403", "Ge -1.940 5.692 15.195", "Ge -1.940 3.374 14.430", "Si -3.901 2.250 15.237", "Si -7.829 2.321 8.062", "Ge -5.868 1.154 8.769", "Ge -5.868 5.625 8.037", "Si -7.829 4.532 8.863", "Si -7.827 4.570 11.219", "Ge -5.865 3.422 11.992", "Ge -5.865 1.106 11.210", "Si -7.827 6.789 12.037", "Si -7.825 0.033 14.403", "Ge -5.863 5.692 15.195", "Ge -5.864 3.374 14.430", "Si -7.825 2.250 15.237", "H -3.906 2.386 6.569", "H -1.944 5.560 6.500", "H -7.829 2.386 6.569", "H -5.867 5.560 6.500", "Si -3.900 2.293 17.605", "Ge -1.938 1.160 18.400", "Ge -1.938 5.640 17.634", "Si -3.900 4.512 18.438", "Si -3.898 4.554 20.808", "Ge -1.935 3.423 21.605", "Ge -1.936 1.108 20.837", "Si -3.897 6.775 21.639", "Si -3.896 0.022 24.008", "Ge -1.933 5.687 24.804", "Ge -1.933 3.370 24.044", "Si -3.894 2.240 24.847", "Si -3.891 2.283 27.218", "Ge -1.930 1.147 28.023", "Ge -1.931 5.635 27.240", "Si -3.897 4.510 28.033", "Si -3.898 4.558 30.398", "Ge -1.944 3.420 31.182", "Ge -1.926 1.091 30.467", "Si -3.894 6.763 31.275", "Si -3.888 0.005 33.658", "Ge -1.907 5.667 34.411", "Ge -1.955 3.369 33.606", "Si -3.898 2.238 34.457", "Si -7.823 2.293 17.605", "Ge -5.861 1.160 18.401", "Ge -5.861 5.640 17.634", "Si -7.823 4.512 18.437", "Si -7.821 4.554 20.807", "Ge -5.859 3.422 21.607", "Ge -5.859 1.108 20.838", "Si -7.821 6.775 21.637", "Si -7.820 0.023 24.006", "Ge -5.859 5.688 24.803", "Ge -5.857 3.370 24.046", "Si -7.819 2.240 24.847", "Si -7.817 2.281 27.219", "Ge -5.852 1.153 28.017", "Ge -5.859 5.638 27.238", "Si -7.817 4.505 28.041", "Si -7.816 4.548 30.409", "Ge -5.849 3.424 31.203", "Ge -5.847 1.101 30.457", "Si -7.800 6.758 31.264", "Si -7.788 0.004 33.639", "Ge -5.835 5.655 34.498", "Ge -5.850 3.370 33.639", "Si 0.010 2.257 34.374", "Si -3.887 2.290 36.835", "Ge -1.939 1.128 37.555", "Ge -1.864 5.598 36.844", "Si -3.779 4.477 37.743", "Si -3.250 4.398 40.062", "Ge -1.366 1.008 39.908", "Si -0.017 2.304 36.712", "Ge -5.905 1.178 37.484", "Ge -5.824 5.570 36.982", "Si -7.809 4.441 37.780", "Si -0.032 4.397 40.213", "Ge -6.777 1.083 39.715", "Ni -7.041 1.016 43.625", "Ni -2.861 2.677 43.672", "Ni -1.629 2.956 41.282", "Ni -5.666 0.993 41.605", "Si -1.393 1.013 42.777", "Ge -4.016 2.609 41.501", "Si -7.208 2.757 42.037", "Ge -4.613 1.006 43.746", "Ni -5.162 2.776 45.259", "Ni -1.363 1.008 45.104", "Si -4.884 1.009 46.758", "Ge -7.519 2.696 45.303", "Si -2.892 2.709 45.951", "Ni -6.908 4.399 43.721", "Ni -2.855 6.140 43.669", "Ni -1.629 5.855 41.274", "Ni -5.728 4.419 41.356", "Si -1.311 4.407 43.018", "Ge -4.003 6.200 41.497", "Si -7.222 6.054 42.050", "Ge -4.546 4.410 43.537", "Ni -5.162 6.037 45.263", "Ni -1.386 4.408 45.219", "Si -4.858 4.407 46.818", "Ge -7.516 6.117 45.295", "Si -2.891 6.105 45.949", "Ni -2.613 1.008 47.487", "Ni -6.414 2.699 47.554", "Ge -0.268 1.008 47.418", "Ni -6.165 1.009 51.337", "Ni -2.096 2.706 51.377", "Ni -0.865 2.705 49.052", "Ni -4.913 1.009 49.025", "Si -0.564 1.009 50.609", "Ge -3.216 2.701 49.153", "Si -6.453 2.704 49.809", "Ge -3.811 1.009 51.281", "Ni -1.909 1.009 55.179", "Ni -5.703 2.708 55.219", "Ni -4.457 2.708 52.899", "Ni -0.663 1.009 52.860", "Si -4.171 1.009 54.442", "Ge -6.812 2.708 52.979", "Si -2.195 2.708 53.636", "Ge -7.401 1.009 55.099", "Ni -2.597 4.407 47.527", "Ni -6.414 6.115 47.555", "Ge -0.247 4.408 47.432", "Ni -6.166 4.407 51.332", "Ni -2.096 6.108 51.377", "Ni -0.865 6.108 49.052", "Ni -4.912 4.407 49.046", "Si -0.570 4.407 50.609", "Ge -3.217 6.112 49.153", "Si -6.453 6.110 49.809", "Ge -3.807 4.407 51.290", "Ni -1.909 4.407 55.179", "Ni -5.703 6.106 55.219", "Ni -4.457 6.106 52.899", "Ni -0.663 4.407 52.860", "Si -4.171 4.407 54.442", "Ge -6.812 6.106 52.979", "Si -2.195 6.106 53.636", "Ge -7.401 4.407 55.099"], "doped": ["Si -3.906 2.321 7.896", "Ge -1.944 1.154 8.603", "Ge -1.944 5.625 7.871", "Si -3.906 4.532 8.697", "Si -3.892 4.570 11.054", "Ge -1.929 3.422 11.829", "Ge -1.929 1.106 11.045", "Si -3.889 6.789 11.873", "Si -3.879 0.033 14.241", "Ge -1.915 5.691 15.034", "Ge -1.916 3.374 14.268", "Si -3.876 2.250 15.076", "Si -7.829 2.321 7.896", "Ge -5.868 1.154 8.603", "Ge -5.868 5.625 7.871", "Si -7.829 4.532 8.697", "Si -7.816 4.570 11.054", "Ge -5.852 3.422 11.829", "Ge -5.853 1.106 11.045", "Si -7.813 6.789 11.873", "Si -7.802 0.033 14.241", "Ge -5.839 5.691 15.034", "Ge -5.840 3.374 14.268", "Si -7.800 2.250 15.076", "H -3.906 2.386 6.403", "H -1.944 5.560 6.334", "H -7.829 2.386 6.403", "H -5.867 5.560 6.334", "Si -3.865 2.292 17.445", "Ge -1.902 1.160 18.242", "Ge -1.902 5.640 17.474", "Si -3.863 4.512 18.279", "Si -3.851 4.554 20.651", "Ge -1.888 3.422 21.450", "Ge -1.889 1.108 20.680", "Si -3.849 6.775 21.483", "Si -3.838 0.022 23.853", "Ge -1.874 5.687 24.651", "Ge -1.874 3.370 23.890", "Si -3.834 2.240 24.695", "Si -3.822 2.282 27.068", "Ge -1.858 1.147 27.873", "Ge -1.862 5.635 27.088", "Si -3.827 4.511 27.883", "Si -3.820 4.560 30.249", "Ge -1.862 3.426 31.028", "Ge -1.842 1.093 30.318", "Si -3.803 6.765 31.134", "Si -3.783 0.005 33.522", "Ge -1.807 5.667 34.304", "Ge -1.863 3.382 33.452", "Si -3.797 2.249 34.310", "Si -7.789 2.292 17.445", "Ge -5.825 1.159 18.242", "Ge -5.826 5.640 17.474", "Si -7.786 4.512 18.279", "Si -7.775 4.554 20.650", "Ge -5.811 3.421 21.450", "Ge -5.812 1.107 20.680", "Si -7.773 6.775 21.481", "Si -7.763 0.022 23.851", "Ge -5.800 5.687 24.646", "Ge -5.798 3.368 23.890", "Si -7.759 2.239 24.695", "Si -7.746 2.281 27.068", "Ge -5.781 1.147 27.865", "Ge -5.789 5.635 27.081", "Si -7.745 4.506 27.889", "Si -7.734 4.550 30.259", "Ge -5.769 3.412 31.042", "Ge -5.764 1.091 30.306", "Si -7.719 6.759 31.124", "Si -7.696 0.001 33.504", "Ge -5.732 5.626 34.311", "Ge -5.764 3.347 33.473", "Si 0.088 2.260 34.235", "Si -3.738 2.348 36.697", "Ge -1.826 1.149 37.463", "Ge -1.737 5.612 36.756", "Si -3.665 4.517 37.662", "Si -3.150 4.446 40.018", "Ge -1.465 1.085 39.899", "Si 0.065 2.360 36.581", "Ge -5.776 1.200 37.134", "Ge -5.700 5.560 36.783", "Si -7.676 4.473 37.716", "Si 0.001 4.420 40.188", "Te -6.708 0.632 39.459", "Ni -7.046 1.013 43.621", "Ni -2.866 2.683 43.665", "Ni -1.647 2.979 41.263", "Ni -5.682 1.044 41.587", "Si -1.400 1.016 42.780", "Ge -4.017 2.655 41.482", "Si -7.269 2.764 42.064", "Ge -4.615 1.014 43.705", "Ni -5.179 2.763 45.247", "Ni -1.385 1.006 45.105", "Si -4.900 1.010 46.760", "Ge -7.542 2.687 45.311", "Si -2.909 2.707 45.944", "Ni -6.936 4.391 43.759", "Ni -2.875 6.139 43.668", "Ni -1.619 5.893 41.256", "Ni -5.758 4.345 41.391", "Si -1.330 4.424 43.014", "Ge -4.049 6.161 41.506", "Si -7.220 6.016 42.106", "Ge -4.567 4.404 43.543", "Ni -5.180 6.051 45.250", "Ni -1.407 4.412 45.220", "Si -4.880 4.406 46.805", "Ge -7.538 6.123 45.302", "Si -2.910 6.109 45.947", "Ni -2.631 1.011 47.488", "Ni -6.427 2.699 47.549", "Ge -0.287 1.009 47.418", "Ni -6.174 1.009 51.331", "Ni -2.106 2.706 51.376", "Ni -0.879 2.706 49.053", "Ni -4.925 1.009 49.022", "Si -0.573 1.008 50.609", "Ge -3.230 2.704 49.152", "Si -6.463 2.706 49.805", "Ge -3.820 1.009 51.282", "Ni -1.909 1.009 55.179", "Ni -5.703 2.708 55.219", "Ni -4.457 2.708 52.899", "Ni -0.663 1.009 52.860", "Si -4.171 1.009 54.442", "Ge -6.812 2.708 52.979", "Si -2.195 2.708 53.637", "Ge -7.401 1.009 55.100", "Ni -2.617 4.406 47.518", "Ni -6.427 6.116 47.547", "Ge -0.265 4.407 47.433", "Ni -6.173 4.407 51.330", "Ni -2.105 6.109 51.376", "Ni -0.879 6.107 49.052", "Ni -4.924 4.408 49.036", "Si -0.579 4.407 50.608", "Ge -3.229 6.111 49.151", "Si -6.463 6.109 49.805", "Ge -3.816 4.407 51.288", "Ni -1.909 4.407 55.179", "Ni -5.703 6.106 55.219", "Ni -4.457 6.106 52.899", "Ni -0.663 4.407 52.860", "Si -4.171 4.407 54.442", "Ge -6.812 6.106 52.979", "Si -2.195 6.106 53.637", "Ge -7.401 4.407 55.100"]}, "notes_on_the_results": {"warnings": ["On some of the other sites r²SCAN's Fermi level reaches a band edge, which limits their shifts."]}, "run_times": ["r²SCAN relaxation in our DFT code, 47 runs (152 to 153 atoms): 301 to 850 s each on 16 vCPUs (AMD EPYC).", "search of the dopant's sites with the learned potential PET-MAD (152 atoms): 984 s on 16 vCPUs (AMD EPYC).", "r²SCAN single point in our DFT code, 27 runs (2 to 152 atoms): 5 to 614 s each on 16 vCPUs (AMD EPYC).", "HSE06 single point in our DFT code, 6 runs (152 atoms): 377 to 688 s each on 60 vCPUs (Intel Xeon).", "HSE06 single point in our DFT code, 2 runs (2 atoms): 6 to 7 s each on 16 vCPUs (AMD EPYC).", "HSE06 single point in our DFT code, 6 runs (152 atoms): 171 to 220 s each on 32 vCPUs (AMD EPYC).", "r²SCAN relaxation in our DFT code, 4 runs (304 atoms): 370 to 749 s each on 32 vCPUs (AMD EPYC).", "r²SCAN single point in our DFT code, 4 runs (304 atoms): 423 to 699 s each on 32 vCPUs (AMD EPYC).", "r²SCAN band edges of a bulk crystal in our DFT code, 2 runs (4 atoms): 8 to 9 s each on 16 vCPUs (AMD EPYC).", "HSE06 band edges of a bulk crystal in our DFT code (4 atoms): 20 s on 16 vCPUs (AMD EPYC)."]}